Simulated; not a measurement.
{"formula": "TiCo2", "space_group": "P6_3/mmc", "property": "relaxed structure and formation energy", "method": {"name": "r²SCAN", "program": "dft", "known_error": "On magnetic metals in our tests, it missed measured formation enthalpies by 0.08 eV per atom and volumes by 2% on average. Its competing phases and elements may have used one too. Put on one zero, their energies agreed within 0.13 meV per atom in nine of ten, but about one magnetic run in fifty ended in another state."}, "notes": ["A learned potential took the relaxation's first steps, and DFT finished it. No distortion of lower symmetry was looked for, except any that an order of spins or orbitals brings, so the crystal may be unstable against one.", "The hull is built from a list of measured and predicted phases of these elements, in the same method. Most of those were relaxed by a learned potential and then loosely by DFT, which in a few left the potential's cell as it was.", "In our tests the cohesive energies of 22 transition metals missed by 0.4 eV per atom on average, and a compound carries its elements' errors in proportion.", "The states at the Fermi level are averaged over about 0.1 eV.", "A label such as Ti1 counts that element's sites, in the structure's order.", "The formation energy is relative to ω-Ti (lower in r²SCAN than its usual form) and ferromagnetic fcc Co (lower in r²SCAN than its usual form).", "The relaxed crystal is itself among the listed phases, one from the Materials Project.", "r²SCAN puts the magnetic metals Cr, Fe and Co too low in energy beside many of their compounds, so one that has been made can seem unstable, most of all where that element is among its competing phases. In our tests, the formation energies of CoSb, Co₂P, Zr₂Co, HfCo₂, FeGe, FeSi and Cr₃Si lay about 0.1 to 0.2 eV per atom above measured ones, but those of Pt's alloys with Cr or Fe (CrPt₃, FePt, FePt₃ and Fe₃Pt) lay about as far below.", "r²SCAN can give a metal moments that are too large, or that the real one lacks, and can choose the wrong order."], "caution": "Some of these results are doubtful; see the notes after them.", "values": {"formation_energy_eV_per_atom": -0.222, "energy_above_hull_meV_per_atom": 50, "cohesive_energy_eV_per_atom": 4.93, "band_gap_eV": 0.0, "states_at_fermi_level_per_eV_per_atom": 0.93, "unenhanced_sommerfeld_coefficient_mJ_per_K2_per_mol_of_atoms": 2.2, "density_g_per_cm3": 7.37, "volume_Å3_per_atom": 12.45, "magnetic_order": "ferrimagnetic", "kind_of_order_is_decided_in_this_method": false, "net_moment_μB_per_formula_unit": 2.0, "dimensions_of_bonding": 3, "is_polar": false, "nearest_neighbours_Å": {"Co–Co": 2.33, "Ti–Co": 2.75}, "neighbours": {"Ti1": "12 Co (3 at 2.75, 3 at 2.77 and 6 at 2.78 Å) and 4 Ti (3 at 2.89 and 1 at 2.90 Å)", "Ti2": "12 Co (3 at 2.76, 3 at 2.77 and 6 at 2.78 Å) and 4 Ti (3 at 2.89 and 1 at 2.91 Å)", "Co1": "6 Co at 2.37 Å and 6 Ti at 2.77 Å [icosahedron]", "Co2": "6 Co at 2.37 Å and 6 Ti (2 at 2.76 and 4 at 2.78 Å) [icosahedron]", "Co3": "6 Co (2 at 2.33, 2 at 2.37 and 2 at 2.40 Å) and 6 Ti (2 at 2.75 and 4 at 2.78 Å) [icosahedron]"}, "lowest_mixture_of_other_formulas": [{"formula": "TiCo", "space_group": "Pm-3m", "share_of_atoms": 0.667, "formation_energy_eV_per_atom": -0.408, "structure_is_from": "the Materials Project"}, {"formula": "Co", "share_of_atoms": 0.333}], "energy_above_that_mixture_meV_per_atom": 50}, "measured": ["Measured on TiCo2 (Fd-3m): volume 12.55 Å³/atom (diffraction)."], "structure": {"cell": {"a": 4.733, "c": 15.403}, "sites": [["Ti", "4e", 0, 0, 0.0942], ["Ti", "4f", "1/3", "2/3", 0.1554], ["Co", "4f", "1/3", "2/3", 0.6254], ["Co", "6g", 0.5, 0, 0], ["Co", "6h", 0.836, 0.672, 0.25]], "relaxed_in": "r²SCAN", "before_relaxation": {"source": "a calculated one from the Materials Project", "space_group": "P6_3/mmc", "cell": {"a": 4.734, "c": 15.392}, "sites": [["Ti", "4e", 0, 0, 0.0943], ["Ti", "4f", "1/3", "2/3", 0.1553], ["Co", "4f", "1/3", "2/3", 0.6255], ["Co", "6g", 0.5, 0, 0], ["Co", "6h", 0.836, 0.672, 0.25]]}}, "notes_on_the_results": {"notes": ["Another structure of this formula, a measured one (COD 1525441) in space group Fd-3m, lies 2 meV per atom below the crystal, which counts as a tie, and has nearly the same volume.", "The magnetic order is undecided, since a search that included doubled cells couldn't be completed, and an order in one may lie lower."]}, "run_times": {"relaxation_and_ground_state": ["The learned potential PET-OMat, first guess at the structure, which DFT may not use (24 atoms): 9 s on 4 vCPUs (Intel Xeon).", "r²SCAN single point (24 atoms, 50 k-points, spin-polarised): 78 s on 4 vCPUs (AMD EPYC).", "r²SCAN single point, 42 runs (24 atoms, 243 k-points, spin-polarised, light settings): 34 s to 16 min each on 16 vCPUs (AMD EPYC), summing to 1.9 h.", "r²SCAN single point, 30 runs (24 atoms, 243 k-points, spin-polarised, light settings): 3.4 to 26 min each on 32 vCPUs, summing to 6.8 h.", "r²SCAN relaxation, 2 runs (24 atoms, 192 k-points, spin-polarised): 37 s (6 steps) and 58 s (8 steps) on 16 vCPUs (AMD EPYC).", "r²SCAN single point (24 atoms, 243 k-points, light settings): 25 s on 4 vCPUs (AMD EPYC).", "r²SCAN single point, 11 runs (24 atoms, spin-polarised): from 18 s (243 k-points, light settings) to 59 s (484 k-points) on 16 vCPUs (AMD EPYC), summing to 5.5 min.", "r²SCAN single point, with its SCF unconverged, 29 runs (spin-polarised, light settings): from 3.3 min (24 atoms, 243 k-points) to 1.9 h (48 atoms, 162 k-points) on 16 vCPUs (AMD EPYC), summing to 8.6 h.", "r²SCAN single point, out of memory (48 atoms, 162 k-points, spin-polarised, light settings): 3 s on 32 vCPUs (AMD EPYC).", "r²SCAN single point, unfinished (48 atoms, 162 k-points, spin-polarised, light settings): 5.0 h on 16 vCPUs (AMD EPYC).", "r²SCAN single point with band energies (24 atoms, 484 k-points, bands at 90 k-points, spin-polarised): 71 s on 16 vCPUs (AMD EPYC).", "Together these used 468 vCPU-hours."]}}